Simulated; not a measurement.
{"reaction": "SbH2Ph → SbH2 + Ph", "what": "Loss of Ph from dihydrido(phenyl)antimony as a radical, in the gas", "ligands": {"Ph": "phenyl"}, "about": "Each species is calculated as one uncharged molecule in vacuum, in its lowest form found, whatever its form in a real solid, liquid or vapour. Molecules are chosen to fill series, and some have never been made.", "series": ["Loss of Ph from MH2Ph as a radical, in the gas", "Loss of X from SbH2X as a radical, in the gas", "Loss of Ph from SbPhZ2 as a radical, in the gas"], "method": {"program": "The DFT code, in Gaussian basis sets, with all electrons and scalar relativity (X2C).", "structures": "Shapes, conformers and spins were searched with the learned potential OrbMol-v2. The lowest few of each spin were then relaxed in PBE0-D3(BJ), which also gave the harmonic vibrations. That used x2c-TZVPPall on C and H, and the energies' basis on other atoms.", "energies": "Single points on those structures, each with a search for lower electronic states, in x2c-TZVPPall (quadruple zeta from K on) with added diffuse functions, and with no counterpoise correction. Open shells are unrestricted, and so is a singlet where that lowers it. Each species has the spin that is lowest in ωB97M-V, which is the main method. ωB97M(2) is a double hybrid.", "CCSD(T)": "On restricted Hartree–Fock orbitals, in x2c-TZVPPall, plus MP2's change on going to x2c-QZVPPall with added diffuse functions. Hf to Hg instead have cc-pwCVTZ-PP and cc-pwCVQZ-PP, with core potentials. The valence is correlated, with any shells just under it, and the rest is frozen. It isn't extrapolated to a complete basis.", "thermal_terms": "An ideal gas at 1 bar, of rigid rotors with PBE0-D3(BJ)'s unscaled harmonic vibrations. The entropy of modes under about 100 cm⁻¹ is damped by Grimme's formula. Only one conformer counts, so entropies and free energies of floppy molecules are rough. All the methods share these terms, and the spin–orbit shift.", "charges_and_bond_orders": "Intrinsic charges and spin populations come from the DFT code's own form of intrinsic atomic orbitals, and bond orders are Wiberg–Mayer indices in similar orbitals.", "spin_orbit_coupling": "Its shift is that of self-consistent two-component PBE0, in a triple-zeta basis with spin–orbit core potentials on heavy atoms. A light degenerate radical has its first-order lowering instead, and a free F, Cl or Br atom has its hydride's shift plus that lowering (an atom's from the DFT code's built-in PBE atom)."}, "check_against_measurements": "This reaction counts as unchecked, as the check had too few cases like it. On 36 measured main-group bond enthalpies (nearly all to H, halogens or alkyls, and none of them to Ga or In), ωB97M-V is off by a mean of 10 kJ/mol (3.1%), and passes the marks that were set beforehand.", "check_of_the_search": "Of 139 random reactions that were searched again, with 2.5 times the effort and other random starts, 0 of 263 species and 2 of 32 saddles came out over 4 kJ/mol lower. The largest fall in a barrier was 41 kJ/mol (13%). The reaction enthalpies moved by a mean of 0.1 kJ/mol (0.04%). That leaves out 1 whose repeat hadn't ended.", "products_less_reactants": {"enthalpy_at_298_K_kJ_per_mol": {"ωB97M-V": 276.1, "PBE0-D3(BJ)": 270.3, "r²SCAN-D4": 251.5, "ωB97M(2)": 285.5, "CCSD(T)": 278.5}, "agreement": "The 5 values agree on its sign. They span 34 kJ/mol, or 12% of ωB97M-V's.", "its_parts_kJ_per_mol": {"ωB97M-V electronic energy": 288.5, "spin–orbit shift": -0.8, "PBE0-D3(BJ) zero-point energy": -14.0, "heating to 298 K": 2.5}, "PBE0-D3(BJ)_entropy_at_298_K_J_per_mol_K": 150, "ωB97M-V_Gibbs_energy_at_1_bar_kJ_per_mol": {"298 K": 231, "500 K": 200, "700 K": 169}, "D3(BJ)_dispersion's_part_of_PBE0's_value_kJ_per_mol": 11.8}, "the_broken_bond_in_PBE0-D3(BJ)": {"ligand": "Ph", "distances_Å": {"Sb–C": 2.146}, "bond_order": 0.93, "relaxed_force_constant_N_per_m": 221, "ligand's_intrinsic_charge_e": -0.22, "ligand's_Bader_charge_e": -0.36, "electronic_energy_to_part_the_unrelaxed_fragments_kJ_per_mol": 292, "their_relaxation_afterwards_kJ_per_mol": {"the rest": 0, "the ligand": -10}}, "ceilings_on_the_rate": {"method": "A rough ceiling, as no path was searched: the equilibrium constant, times the rate at which the two products would rejoin if every collision of hard spheres 5 Å across did so, and at most kT/h. A barrier to rejoining, a change of spin or the need to line up makes the real rate lower, perhaps by powers of ten. It's the forward rate alone, in the high-pressure limit, so a small molecule at a reactor's pressure can be far slower, and a surface far faster. The rates aren't checked against measurements, and an error of 10 kJ/mol changes one 8-fold at 300 °C. The methods share their entropies, whose error can be tenfold too, and isn't in the spread.", "200 °C": {"log10_of_the_rate_per_s": {"ωB97M-V": -12.8, "PBE0-D3(BJ)": -12.2, "r²SCAN-D4": -10.1, "ωB97M(2)": -13.8, "CCSD(T)": -13.1}, "spread_across_methods_in_powers_of_ten": 3.7, "in_ωB97M-V": {"set_by": "the products' parting", "ΔH_kJ_per_mol": 275, "log10_of_the_prefactor_of_exp(−ΔH/RT)_per_s": 17.6}}, "300 °C": {"log10_of_the_rate_per_s": {"ωB97M-V": -7.5, "PBE0-D3(BJ)": -7.0, "r²SCAN-D4": -5.3, "ωB97M(2)": -8.4, "CCSD(T)": -7.7}, "spread_across_methods_in_powers_of_ten": 3.1, "in_ωB97M-V": {"set_by": "the products' parting", "ΔH_kJ_per_mol": 274, "log10_of_the_prefactor_of_exp(−ΔH/RT)_per_s": 17.5}}, "400 °C": {"log10_of_the_rate_per_s": {"ωB97M-V": -3.8, "PBE0-D3(BJ)": -3.3, "r²SCAN-D4": -1.9, "ωB97M(2)": -4.5, "CCSD(T)": -4.0}, "spread_across_methods_in_powers_of_ten": 2.6, "in_ωB97M-V": {"set_by": "the products' parting", "ΔH_kJ_per_mol": 273, "log10_of_the_prefactor_of_exp(−ΔH/RT)_per_s": 17.4}}}, "species": [{"species": "SbH2Ph", "name": "dihydrido(phenyl)antimony", "formula": "C6H7Sb", "spin": "singlet", "starts_relaxed": {"by the learned potential": 24, "by DFT, until clearly higher": 1}, "in_PBE0-D3(BJ)": {"bonds_to_the_centre": [{"ligand": "H", "count": 2, "distances_Å": {"Sb–H": 1.712}, "bond_order": 0.97, "relaxed_force_constant_N_per_m": 223, "ligand's_intrinsic_charge_e": -0.1}, {"ligand": "Ph", "count": 1, "distances_Å": {"Sb–C": 2.146}, "bond_order": 0.93, "relaxed_force_constant_N_per_m": 221, "ligand's_intrinsic_charge_e": -0.22}], "angles_degrees": {"C–Sb–H": [94, 95], "H–Sb–H": [91]}, "centre's_charge_e": {"intrinsic": 0.42, "Bader": 1.03}, "dipole_moment_D": 0.83, "highest_filled_level_eV": -7.16, "orbital_gap_eV": 6.31, "zero_point_energy_kJ_per_mol": 273.0, "entropy_at_298_K_J_per_mol_K": 372, "strongest_harmonic_infrared_bands_[cm⁻¹,km/mol]": [[625, 71], [634, 22], [720, 43], [836, 30], [1951, 311]], "atoms_Å": "Sb 0.000 0.000 0.000; H 1.543 -0.733 0.104; H -0.515 -0.829 1.405; C -1.395 -1.019 -2.530; C -1.925 -1.925 -3.439; C -1.860 -3.284 -3.180; C -1.263 -3.736 -2.011; C -0.733 -2.831 -1.104; C -0.794 -1.462 -1.356; H -1.454 0.043 -2.744; H -2.390 -1.566 -4.350; H -2.274 -3.993 -3.887; H -1.210 -4.799 -1.804; H -0.270 -3.197 -0.196"}}, {"species": "SbH2", "name": "antimony dihydride", "formula": "H2Sb", "spin": "doublet", "⟨S²⟩_in_ωB97M-V": 0.754, "starts_relaxed": {"by the learned potential": 8, "by DFT, until clearly higher": 3}, "in_PBE0-D3(BJ)": {"bonds_to_the_centre": [{"ligand": "H", "count": 2, "distances_Å": {"Sb–H": 1.712}, "bond_order": 0.99, "relaxed_force_constant_N_per_m": 225, "ligand's_intrinsic_charge_e": -0.09}], "angles_degrees": {"H–Sb–H": [90]}, "centre's_charge_e": {"intrinsic": 0.17, "Bader": 0.66}, "centre's_intrinsic_spin_population": 1.05, "dipole_moment_D": 0.24, "highest_filled_level_eV": -6.38, "orbital_gap_eV": 3.27, "zero_point_energy_kJ_per_mol": 28.4, "entropy_at_298_K_J_per_mol_K": 235, "strongest_harmonic_infrared_bands_[cm⁻¹,km/mol]": [[839, 34], [1955, 329]], "atoms_Å": "Sb 0.000 0.000 0.000; H -0.379 -0.362 1.630; H 1.387 -0.999 0.090"}}, {"species": "Ph", "name": "phenyl radical", "formula": "C6H5", "smiles": "[c]1ccccc1", "spin": "doublet", "⟨S²⟩_in_ωB97M-V": 0.759}], "run_times": ["search over shapes, conformers and spins, with the learned potential OrbMol-v2, 3 runs (3 to 14 atoms): 14 to 61 s each on 4 vCPUs (AMD EPYC).", "PBE0-D3(BJ) relaxations and vibrations, in the DFT code (14 atoms): 116 s on 8 vCPUs (AMD EPYC).", "single points in four functionals, with PBE0's charges and bond orders, in the DFT code (14 atoms): 110 s on 8 vCPUs (AMD EPYC).", "PBE0-D3(BJ) relaxations and vibrations, in the DFT code, 2 runs (3 to 11 atoms): 28 to 41 s each on 4 vCPUs (AMD EPYC).", "single points in four functionals, with PBE0's charges and bond orders, in the DFT code, 2 runs (3 to 11 atoms): 16 to 41 s each on 4 vCPUs (AMD EPYC).", "PBE0 single points without and with spin–orbit coupling, in the DFT code, 3 runs (3 to 14 atoms): 6 to 19 s each on 4 vCPUs (AMD EPYC).", "CCSD(T) in a triple-zeta basis, and MP2 in a quadruple-zeta one, in the DFT code, 2 runs (11 to 14 atoms): 76 to 107 s each on 16 vCPUs (AMD EPYC).", "CCSD(T) in a triple-zeta basis, and MP2 in a quadruple-zeta one, in the DFT code (3 atoms): 6 s on 4 vCPUs (AMD EPYC).", "PBE0-D3(BJ) single points of the two unrelaxed fragments, in the DFT code (3 atoms): 9 s on 4 vCPUs (AMD EPYC)."]}